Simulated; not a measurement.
{"formula": "CaMg2Zn2Ga2", "space_group": "R-3m", "property": "optical response and colour of a metal", "method": {"name": "r²SCAN", "program": "dft", "known_error": "In our tests on 21 metals, its reflectance near 633 nm missed the measured one by 4 percentage points in the median, but by 19 to 28 in copper, TiN and AuAl₂, and in an earlier test by 38 in VN."}, "notes": ["The spectrum is that of independent particles, without local fields or spin–orbit coupling. The free electrons' damping isn't calculated, but taken as 0.1 eV. The transitions between bands are smeared by 0.1 eV, and their lifetimes, which would smooth peaks and dips, are left out.", "A reflectance is a flat surface's at normal incidence, and the colour is that of its mirror reflection in daylight. They and ε are means over polarisations. The film is free-standing and has that mean ε, and the sunlight is AM1.5G. The sphere is far smaller than the wavelength, and a value for a range is a mean over photon energy.", "The lowest plasmon is taken as the first energy at which ε₁ rises through zero with an ε₂ under 2, or under 5 if that zero is sharp. The strongest peak of energy loss can lie far higher. Over 8 eV ε₁ often grazes zero, so the plasmon can be many eV wide, and another zero could have counted. Its energy hasn't been tested against measurement."], "values": {"unscreened_plasma_energy_of_free_electrons_eV": 4.43, "least_unscreened_plasma_energy_over_polarisations_eV": 3.33, "polarisation_of_plasmon_and_onset": "across c", "lowest_plasmon_eV": 12.43, "interband_onset_eV": null, "reflectance_percent": {"450 nm": 61, "550 nm": 59, "633 nm": 59, "650 nm": 59}, "permittivity_at_633_nm": {"ε1": -0.15, "ε2": 28}, "interband_ε2": {"0.5 eV": 15, "0.75 eV": 10, "1 eV": 16, "1.25 eV": 24, "1.5 eV": 33, "2 eV": 26, "3 eV": 18, "5 eV": 4.5}, "plasmonic_quality_−ε1/ε2_at_633_nm": 0.01, "colour_CIELAB": {"L*": 81, "a*": 0, "b*": -2, "C*": 2}, "sunlight_absorbed_by_an_opaque_piece_percent": 42, "daylight_through_a_10_nm_film_percent": 16, "width_of_hyperbolic_range_eV": 0.0, "absorption_of_a_small_sphere_in_water_um2_per_um3": {"400 to 700 nm": 12, "700 to 1350 nm": 3.8}, "mean_interband_ε2_from_800_to_2500_nm": 19}, "structure": {"cell": {"a": 4.35, "c": 25.686}, "sites": [["Ca", "3a", 0, 0, 0], ["Mg", "6c", 0, 0, 0.1343], ["Zn", "6c", 0, 0, 0.4147], ["Ga", "6c", 0, 0, 0.2515]], "relaxed_in": "r²SCAN", "starting_structure": "a calculated one from the Alexandria database"}, "ground_state": {"method": "r²SCAN", "program": "dft", "energy_above_hull_meV_per_atom": 15, "magnetic_order": "none"}, "notes_on_the_results": {"notes": ["The free electrons' plasma energy is 4.43 eV (4.9 across c and 3.3 along c). The plasmon is given for light polarised across c, where the crystal conducts best. That polarisation's ε₁ first rises through zero at 0.88 eV, but with an ε₂ of 21 that is too damped to count as a plasmon. The lowest zero that is sharp, or has little loss, is the plasmon at 12.43 eV.", "Up to 8 eV, the mean ε₂ of the transitions between bands has a local peak of 33 at 1.5 eV. For light polarised across c, the ε₂ of the transitions between bands is already over 1 at 0.3 eV, the lowest energy that is looked at, so no onset is given. A clear window, in which it stays under 1 just above the plasmon, is looked for only where the plasmon lies under 5 eV.", "At 633 nm, by axis, ε is 0.16 + 25i across c and −0.76 + 32i along c. Depending on the polarisation, it reflects 57% across c and 62% along c, a contrast of 4 points by the unrounded values.", "The absorption of a small sphere of it in water has no strong, clear peak between 0.5 and 5 eV, but rises to 87 μm² per μm³ by 5 eV. The sphere's plasmon needs ε₁ near −3.5 and a small ε₂.", "From 1.95 eV to 2.46 eV, ε₁ is negative for one polarisation and positive for another, and that is the widest of several such stretches. But to count as hyperbolic it has to be larger in size than ε₂ in both, and no such range is 0.05 eV wide. Within that stretch it comes nearest at 2.16 eV, where ε is 3.9 + 26i across c and −7.0 + 26i along c."]}, "run_times": {"this_property": ["r²SCAN single point with independent-particle optics (7 atoms, 400 k-points, 87 bands, k·p interpolation between the k-points): 49 s on 4 vCPUs (AMD EPYC)."]}}